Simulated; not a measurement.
{"formula": "Cu3GeSe4", "space_group": "I-42m", "property": "electric field gradients and quadrupole couplings", "method": {"name": "r²SCAN", "program": "dft", "known_error": "In our tests on 74 crystals, 83 quadrupole couplings of various elements lay typically 10% from the measured ones, and within 25% four times in five, though small ones can be far off."}, "notes": ["The gradients are for atoms at rest. Vzz is the tensor's principal value of largest size. A coupling is the size of eQVzz/h, for the isotope's tabulated quadrupole moment Q (Stone, IAEA, INDC(NDS)-0833, 2021). A site's number counts its element's sites in the structure's order."], "caution": "Some of these results are doubtful; see the notes after them.", "structure": {"cell": {"a": 5.511, "c": 11.101}, "sites": [["Cu", "2a", 0, 0, 0], ["Cu", "4d", 0, 0.5, 0.25], ["Ge", "2b", 0, 0, 0.5], ["Se", "8i", 0.2484, 0.2484, 0.1269]], "relaxed_in": "r²SCAN", "starting_structure": "a calculated one from the Open Quantum Materials Database"}, "values": {"sites": {"Cu1": {"Vzz_1e21_V_per_m2": 1.54, "asymmetry": 0.0, "Vzz_axis": "along c", "isotope": "63Cu", "quadrupole_coupling_size_MHz": 8.18, "highest_NQR_line_MHz": 4.09}, "Cu2": {"Vzz_1e21_V_per_m2": -0.79, "asymmetry": 0.0, "Vzz_axis": "along c", "isotope": "63Cu", "quadrupole_coupling_size_MHz": 4.18, "highest_NQR_line_MHz": 2.09}, "Ge": {"Vzz_1e21_V_per_m2": -0.01}, "Se": {"Vzz_1e21_V_per_m2": 28.0, "asymmetry": 0.03}}}, "ground_state": {"method": "r²SCAN", "program": "dft", "energy_above_hull_meV_per_atom": 0, "magnetic_order": "none"}, "notes_on_the_results": {"notes": ["By Löwdin's projections, Cu1's d orbitals hold 9.74 electrons, and dxy + dx²−y² − (dxz + dyz)/2 − dz² is +0.01, with z along the axis of Vzz; Cu2's d orbitals hold 9.73 electrons, and dxy + dx²−y² − (dxz + dyz)/2 − dz² is 0.00, with z along the axis of Vzz. These counts move charge from anions to cations, so they compare only between sites with like neighbours, and to about 0.03 electron. A positive imbalance makes Vzz more positive, but uneven p orbitals, which aren't counted, often outweigh it.", "At Ge and Se, a coarser mesh of k-points may change the gradient by up to a quarter, or by 0.04 × 10²¹ V/m² where it is small.", "At Ge the asymmetry comes out as 0.00, and 73Ge's coupling and highest NQR line as 0.055 and 0.009 MHz. Only Vzz is given as a value, and it shows only that the gradient is near zero, since in a metal so small a one may be mostly the k-mesh's noise."]}, "run_times": {"this_property": ["r²SCAN single point with electric field gradients (8 atoms, 15×15×15 k-mesh): 36 s on 16 vCPUs (AMD EPYC).", "r²SCAN single point with electric field gradients (8 atoms, 1,024 k-points): 55 s on 4 vCPUs (AMD EPYC).", "r²SCAN single point (8 atoms, 600 k-points): 43 s on 4 vCPUs (AMD EPYC).", "Together these used 16 vCPU-minutes."]}}